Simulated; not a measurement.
{"material": "amorphous Zr₀.₉Ga₀.₁O₁.₉₅ on GaN", "family": "amorphous insulators on GaN and silicon carbide", "design": {"channel": "GaN", "host": "Zr", "guest": "Ga", "share": 0.1, "nitrogen": 0}, "what": "one periodic stack of amorphous Zr₀.₉Ga₀.₁O₁.₉₅ and GaN(0001), with two interfaces", "formula": "Ga124Zr33H18N120O81", "method": "Quenched from the melt with the learned potential PET-MAD, and partly relaxed in r²SCAN with the channel's inner planes held. The barriers use this stack's line-up, HSE06 edges for the channel, and dielectric-dependent PBE0 edges for the vibrating glass. The channel is two mirrored halves, whose backs are capped with hydrogen and face each other across a gap.", "check_against_measurements": {"summary": "Barriers for holes were compared with 18 photoemission values from three groups, mostly of simple oxides on GaN. A change of insulator within one group's values was 0.63 eV off, against 1.03 eV for predicting no change, but among the metal oxides alone it was hardly better than predicting no change. Barriers for electrons failed the same check (1.6 eV off, no better than no change), and oxynitrides, the interface's own dipole and the other properties are unchecked.", "properties": {"barrier for holes": {"bar": "missed, with an error in a change of 0.63 eV, where 0.5 was allowed and predicting no change gives 1.03", "least_change_taken_as_resolved": "0.65 eV"}}, "failed": {"barrier for electrons": "an error in a change of 1.63 eV, against a bar of 0.50 and 1.60 for predicting no change"}}, "known_limit": "Against 12 measured cases on GaN and SiC, ten of this method's conduction edges were within about 0.8 eV, as often high as low. MgO's was about 3 eV too low, and that of an oxide of Al and Ti 1.5 eV too high. So a change in the barrier for electrons between insulators was no better than predicting none.", "caveats": ["By our own rule, a cell is partly crystallised if its cations' strongest Bragg peak is over half a perfect crystal's. Glassy ones have 0.15 to 0.4 of it, and some lie between.", "The hybrid's gaps of these glasses can miss those of real films by about 2 eV either way. Silica's is 9.9 eV against a measured 8.9 (Afanas'ev and Stesmans, 2000), and MgO's barriers on GaN are 2.3 eV for holes and 0.1 for electrons, against a measured 1.2 and 2.8 (Supardan and colleagues, 2019)."], "against_photoemission": "This very pair wasn't compared. In the check's ZrO₂ on GaN, the insulator's conduction edge over the channel's valence edge is 0.32 eV below one group's measured value, and the barrier for holes is 0.75 eV above one group's measured value. This design may miss by another amount.", "quench_ps": 13.8, "partly_crystallised": false, "strongest_bragg_peak_of_the_cations": 0.211, "barriers_ev": {"electrons": 1.067, "holes": 1.426}, "r2scan_gap_at_one_k_point_ev": 2.216, "largest_force_left_ev_angstrom": 0.336, "structure_from_learned_potential": {"lattice_angstrom": [[9.567, 5.524, 0.0], [-9.567, 5.524, 0.0], [0.0, 0.0, 44.754]], "sites_fractional": [["Ga", 0.9974, 0.493, 0.6267], ["Ga", 0.1661, 0.8299, 0.6258], ["Ga", 0.9977, 0.9963, 0.6283], ["Ga", 0.167, 0.33, 0.6301], ["Ga", 0.3321, 0.6616, 0.6288], ["Ga", 0.3378, 0.1654, 0.6291], ["Ga", 0.4997, 0.498, 0.6285], ["Ga", 0.665, 0.8255, 0.6249], ["Ga", 0.505, 0.996, 0.6262], ["Ga", 0.6675, 0.3336, 0.625], ["Ga", 0.8347, 0.6636, 0.6265], ["Ga", 0.8334, 0.1613, 0.6253], ["N", 0.1654, 0.6614, 0.6132], ["N", 0.3363, 0.999, 0.6135], ["N", 0.1696, 0.1644, 0.615], ["N", 0.332, 0.4949, 0.6138], ["N", 0.4964, 0.8264, 0.6122], ["N", 0.4987, 0.3311, 0.613], ["N", 0.6661, 0.6589, 0.6124], ["N", 0.8326, 0.9949, 0.6119], ["N", 0.6676, 0.1652, 0.6121], ["N", 0.8346, 0.4974, 0.6114], ["N", 0.0011, 0.8339, 0.6125], ["N", 0.0023, 0.3284, 0.613], ["Ga", 0.1669, 0.6657, 0.5693], ["Ga", 0.3339, 0.0006, 0.5694], ["Ga", 0.1674, 0.1668, 0.5703], ["Ga", 0.333, 0.4991, 0.5699], ["Ga", 0.4988, 0.8319, 0.5689], ["Ga", 0.4992, 0.3331, 0.5693], ["Ga", 0.6663, 0.6648, 0.569], ["Ga", 0.8337, 0.9993, 0.5687], ["Ga", 0.6667, 0.1665, 0.5686], ["Ga", 0.8339, 0.5, 0.5685], ["Ga", 0.0, 0.8339, 0.5691], ["Ga", 0.0012, 0.333, 0.5693], ["N", 0.0, 0.5, 0.5546], ["N", 0.1667, 0.8333, 0.5546], ["N", 0.0, 0.0, 0.5546], ["N", 0.1667, 0.3333, 0.5546], ["N", 0.3333, 0.6667, 0.5546], ["N", 0.3333, 0.1667, 0.5546], ["N", 0.5, 0.5, 0.5546], ["N", 0.6667, 0.8333, 0.5546], ["N", 0.5, 0.0, 0.5546], ["N", 0.6667, 0.3333, 0.5546], ["N", 0.8333, 0.6667, 0.5546], ["N", 0.8333, 0.1667, 0.5546], ["Ga", 0.0, 0.5, 0.5109], ["Ga", 0.1667, 0.8333, 0.5109], ["Ga", 0.0, 0.0, 0.5109], ["Ga", 0.1667, 0.3333, 0.5109], ["Ga", 0.3333, 0.6667, 0.5109], ["Ga", 0.3333, 0.1667, 0.5109], ["Ga", 0.5, 0.5, 0.5109], ["Ga", 0.6667, 0.8333, 0.5109], ["Ga", 0.5, 0.0, 0.5109], ["Ga", 0.6667, 0.3333, 0.5109], ["Ga", 0.8333, 0.6667, 0.5109], ["Ga", 0.8333, 0.1667, 0.5109], ["N", 0.1667, 0.6667, 0.4966], ["N", 0.3333, 1.0, 0.4966], ["N", 0.1667, 0.1667, 0.4966], ["N", 0.3333, 0.5, 0.4966], ["N", 0.5, 0.8333, 0.4966], ["N", 0.5, 0.3333, 0.4966], ["N", 0.6667, 0.6667, 0.4966], ["N", 0.8333, 1.0, 0.4966], ["N", 0.6667, 0.1667, 0.4966], ["N", 0.8333, 0.5, 0.4966], ["N", 0.0, 0.8333, 0.4966], ["N", 1.0, 0.3333, 0.4966], ["Ga", 0.1667, 0.6667, 0.4528], ["Ga", 0.3333, 1.0, 0.4528], ["Ga", 0.1667, 0.1667, 0.4528], ["Ga", 0.3333, 0.5, 0.4528], ["Ga", 0.5, 0.8333, 0.4528], ["Ga", 0.5, 0.3333, 0.4528], ["Ga", 0.6667, 0.6667, 0.4528], ["Ga", 0.8333, 1.0, 0.4528], ["Ga", 0.6667, 0.1667, 0.4528], ["Ga", 0.8333, 0.5, 0.4528], ["Ga", 0.0, 0.8333, 0.4528], ["Ga", 1.0, 0.3333, 0.4528], ["N", 0.0, 0.5, 0.4385], ["N", 0.1667, 0.8333, 0.4385], ["N", 0.0, 0.0, 0.4385], ["N", 0.1667, 0.3333, 0.4385], ["N", 0.3333, 0.6667, 0.4385], ["N", 0.3333, 0.1667, 0.4385], ["N", 0.5, 0.5, 0.4385], ["N", 0.6667, 0.8333, 0.4385], ["N", 0.5, 0.0, 0.4385], ["N", 0.6667, 0.3333, 0.4385], ["N", 0.8333, 0.6667, 0.4385], ["N", 0.8333, 0.1667, 0.4385], ["Ga", 0.0, 0.5, 0.3948], ["Ga", 0.1667, 0.8333, 0.3948], ["Ga", 0.0, 0.0, 0.3948], ["Ga", 0.1667, 0.3333, 0.3948], ["Ga", 0.3333, 0.6667, 0.3948], ["Ga", 0.3333, 0.1667, 0.3948], ["Ga", 0.5, 0.5, 0.3948], ["Ga", 0.6667, 0.8333, 0.3948], ["Ga", 0.5, 0.0, 0.3948], ["Ga", 0.6667, 0.3333, 0.3948], ["Ga", 0.8333, 0.6667, 0.3948], ["Ga", 0.8333, 0.1667, 0.3948], ["N", 0.1667, 0.6667, 0.3805], ["N", 0.3333, 1.0, 0.3805], ["N", 0.1667, 0.1667, 0.3805], ["N", 0.3333, 0.5, 0.3805], ["N", 0.5, 0.8333, 0.3805], ["N", 0.5, 0.3333, 0.3805], ["N", 0.6667, 0.6667, 0.3805], ["N", 0.8333, 1.0, 0.3805], ["N", 0.6667, 0.1667, 0.3805], ["N", 0.8333, 0.5, 0.3805], ["N", 0.0, 0.8333, 0.3805], ["N", 1.0, 0.3333, 0.3805], ["H", 0.3333, 1.0, 0.3577], ["H", 0.1667, 0.1667, 0.3577], ["H", 0.3333, 0.5, 0.3577], ["H", 0.5, 0.8333, 0.3577], ["H", 0.6667, 0.6667, 0.3577], ["H", 0.6667, 0.1667, 0.3577], ["H", 0.8333, 0.5, 0.3577], ["H", 0.0, 0.8333, 0.3577], ["H", 1.0, 0.3333, 0.3577], ["Ga", 0.003, 0.5022, 0.0002], ["Ga", 0.1668, 0.8381, 0.0], ["Ga", 0.9944, 0.9954, 0.0002], ["Ga", 0.1669, 0.338, 0.9996], ["Ga", 0.3353, 0.6734, 0.0011], ["Ga", 0.3321, 0.1699, 0.9975], ["Ga", 0.4994, 0.5043, 0.0026], ["Ga", 0.6645, 0.8337, 0.9977], ["Ga", 0.5074, 0.0043, 0.0011], ["Ga", 0.6643, 0.3332, 0.0021], ["Ga", 0.8372, 0.6676, 0.002], ["Ga", 0.8335, 0.1718, 0.9992], ["N", 0.1679, 0.6716, 0.0146], ["N", 0.3375, 0.006, 0.0126], ["N", 0.1642, 0.1672, 0.0126], ["N", 0.3316, 0.5036, 0.0149], ["N", 0.5028, 0.8353, 0.015], ["N", 0.496, 0.3341, 0.0145], ["N", 0.6685, 0.6698, 0.0145], ["N", 0.8301, 0.0019, 0.0127], ["N", 0.6702, 0.1713, 0.0157], ["N", 0.834, 0.4984, 0.0145], ["N", 0.0019, 0.8359, 0.0158], ["N", 0.0011, 0.3351, 0.0145], ["Ga", 0.1669, 0.6674, 0.058], ["Ga", 0.3341, 0.0012, 0.0572], ["Ga", 0.1666, 0.1668, 0.0571], ["Ga", 0.3325, 0.5003, 0.0583], ["Ga", 0.501, 0.8334, 0.0582], ["Ga", 0.4988, 0.3326, 0.0581], ["Ga", 0.6672, 0.668, 0.058], ["Ga", 0.8324, 0.0002, 0.0571], ["Ga", 0.6677, 0.1671, 0.0586], ["Ga", 0.8338, 0.4996, 0.0582], ["Ga", 0.0008, 0.834, 0.0586], ["Ga", 0.0, 0.3334, 0.0579], ["N", 0.0, 0.5, 0.0723], ["N", 0.1667, 0.8333, 0.0723], ["N", 0.0, 0.0, 0.0723], ["N", 0.1667, 0.3333, 0.0723], ["N", 0.3333, 0.6667, 0.0723], ["N", 0.3333, 0.1667, 0.0723], ["N", 0.5, 0.5, 0.0723], ["N", 0.6667, 0.8333, 0.0723], ["N", 0.5, 0.0, 0.0723], ["N", 0.6667, 0.3333, 0.0723], ["N", 0.8333, 0.6667, 0.0723], ["N", 0.8333, 0.1667, 0.0723], ["Ga", 0.0, 0.5, 0.1161], ["Ga", 0.1667, 0.8333, 0.1161], ["Ga", 0.0, 0.0, 0.1161], ["Ga", 0.1667, 0.3333, 0.1161], ["Ga", 0.3333, 0.6667, 0.1161], ["Ga", 0.3333, 0.1667, 0.1161], ["Ga", 0.5, 0.5, 0.1161], ["Ga", 0.6667, 0.8333, 0.1161], ["Ga", 0.5, 0.0, 0.1161], ["Ga", 0.6667, 0.3333, 0.1161], ["Ga", 0.8333, 0.6667, 0.1161], ["Ga", 0.8333, 0.1667, 0.1161], ["N", 0.1667, 0.6667, 0.1304], ["N", 0.3333, 1.0, 0.1304], ["N", 0.1667, 0.1667, 0.1304], ["N", 0.3333, 0.5, 0.1304], ["N", 0.5, 0.8333, 0.1304], ["N", 0.5, 0.3333, 0.1304], ["N", 0.6667, 0.6667, 0.1304], ["N", 0.8333, 1.0, 0.1304], ["N", 0.6667, 0.1667, 0.1304], ["N", 0.8333, 0.5, 0.1304], ["N", 0.0, 0.8333, 0.1304], ["N", 1.0, 0.3333, 0.1304], ["Ga", 0.1667, 0.6667, 0.1741], ["Ga", 0.3333, 1.0, 0.1741], ["Ga", 0.1667, 0.1667, 0.1741], ["Ga", 0.3333, 0.5, 0.1741], ["Ga", 0.5, 0.8333, 0.1741], ["Ga", 0.5, 0.3333, 0.1741], ["Ga", 0.6667, 0.6667, 0.1741], ["Ga", 0.8333, 1.0, 0.1741], ["Ga", 0.6667, 0.1667, 0.1741], ["Ga", 0.8333, 0.5, 0.1741], ["Ga", 0.0, 0.8333, 0.1741], ["Ga", 1.0, 0.3333, 0.1741], ["N", 0.0, 0.5, 0.1884], ["N", 0.1667, 0.8333, 0.1884], ["N", 0.0, 0.0, 0.1884], ["N", 0.1667, 0.3333, 0.1884], ["N", 0.3333, 0.6667, 0.1884], ["N", 0.3333, 0.1667, 0.1884], ["N", 0.5, 0.5, 0.1884], ["N", 0.6667, 0.8333, 0.1884], ["N", 0.5, 0.0, 0.1884], ["N", 0.6667, 0.3333, 0.1884], ["N", 0.8333, 0.6667, 0.1884], ["N", 0.8333, 0.1667, 0.1884], ["Ga", 0.0, 0.5, 0.2321], ["Ga", 0.1667, 0.8333, 0.2321], ["Ga", 0.0, 0.0, 0.2321], ["Ga", 0.1667, 0.3333, 0.2321], ["Ga", 0.3333, 0.6667, 0.2321], ["Ga", 0.3333, 0.1667, 0.2321], ["Ga", 0.5, 0.5, 0.2321], ["Ga", 0.6667, 0.8333, 0.2321], ["Ga", 0.5, 0.0, 0.2321], ["Ga", 0.6667, 0.3333, 0.2321], ["Ga", 0.8333, 0.6667, 0.2321], ["Ga", 0.8333, 0.1667, 0.2321], ["N", 0.1667, 0.6667, 0.2464], ["N", 0.3333, 1.0, 0.2464], ["N", 0.1667, 0.1667, 0.2464], ["N", 0.3333, 0.5, 0.2464], ["N", 0.5, 0.8333, 0.2464], ["N", 0.5, 0.3333, 0.2464], ["N", 0.6667, 0.6667, 0.2464], ["N", 0.8333, 1.0, 0.2464], ["N", 0.6667, 0.1667, 0.2464], ["N", 0.8333, 0.5, 0.2464], ["N", 0.0, 0.8333, 0.2464], ["N", 1.0, 0.3333, 0.2464], ["H", 0.3333, 1.0, 0.2692], ["H", 0.1667, 0.1667, 0.2692], ["H", 0.3333, 0.5, 0.2692], ["H", 0.5, 0.8333, 0.2692], ["H", 0.6667, 0.6667, 0.2692], ["H", 0.6667, 0.1667, 0.2692], ["H", 0.8333, 0.5, 0.2692], ["H", 0.0, 0.8333, 0.2692], ["H", 1.0, 0.3333, 0.2692], ["O", 0.6613, 0.8098, 0.9559], ["Zr", 0.5118, 0.8793, 0.9275], ["O", 0.211, 0.8867, 0.7732], ["O", 0.7135, 0.4768, 0.8014], ["O", 0.4843, 0.47, 0.67], ["O", 0.3023, 0.9327, 0.721], ["O", 0.1264, 0.0875, 0.73], ["O", 0.9766, 0.9598, 0.9592], ["O", 0.9785, 0.3998, 0.8058], ["O", 0.1918, 0.5514, 0.8463], ["O", 0.4377, 0.6563, 0.7337], ["O", 0.3736, 0.3882, 0.9054], ["Zr", 0.6786, 0.1976, 0.9305], ["Zr", 0.1139, 0.6849, 0.9324], ["O", 0.6228, 0.3029, 0.9613], ["O", 0.4932, 0.9139, 0.8717], ["O", 0.1744, 0.5212, 0.9092], ["O", 0.3594, 0.6949, 0.9595], ["Ga", 0.4104, 0.3938, 0.8651], ["Zr", 0.5134, 0.3478, 0.6968], ["O", 0.9248, 0.2587, 0.8856], ["Zr", 0.8738, 0.9773, 0.8081], ["O", 0.1564, 0.3222, 0.6729], ["Zr", 0.6233, 0.677, 0.749], ["O", 0.851, 0.2173, 0.9584], ["O", 0.4051, 0.7611, 0.8277], ["Zr", 0.5275, 0.2402, 0.8187], ["Zr", 0.3565, 0.8008, 0.7455], ["Ga", 0.1431, 0.9278, 0.7389], ["O", 0.6688, 0.3419, 0.6668], ["Zr", 0.6732, 0.1036, 0.7558], ["O", 0.9742, 0.4715, 0.6679], ["Zr", 0.7489, 0.4236, 0.7548], ["O", 0.6317, 0.2572, 0.7207], ["O", 0.3179, 0.6279, 0.6694], ["O", 0.2425, 0.6526, 0.7835], ["O", 0.9454, 0.5597, 0.7713], ["O", 0.9034, 0.8921, 0.8998], ["O", 0.8458, 0.388, 0.9166], ["Zr", 0.3347, 0.5529, 0.8117], ["O", 0.2475, 0.357, 0.8422], ["O", 0.7217, 0.8455, 0.7268], ["O", 0.9676, 0.6678, 0.9023], ["O", 0.3429, 0.2382, 0.7949], ["Ga", 0.3496, 0.9824, 0.682], ["O", 0.3018, 0.798, 0.9107], ["O", 0.3699, 0.1591, 0.6723], ["O", 0.8251, 0.1199, 0.7191], ["O", 0.639, 0.1703, 0.8396], ["O", 0.2011, 0.3995, 0.7829], ["Zr", 0.7715, 0.48, 0.8859], ["Zr", 0.0167, 0.3621, 0.8469], ["O", 0.48, 0.4966, 0.9611], ["Zr", 0.3688, 0.0109, 0.8769], ["O", 0.6436, 0.5146, 0.7335], ["O", 0.1133, 0.3356, 0.73], ["Zr", 0.8684, 0.0492, 0.8823], ["Zr", 0.3418, 0.5307, 0.9345], ["O", 0.5721, 0.0127, 0.9629], ["O", 0.9942, 0.7795, 0.7242], ["O", 0.7135, 0.0254, 0.9106], ["Zr", 0.0037, 0.6674, 0.6917], ["Zr", 0.2381, 0.8082, 0.8104], ["O", 0.3664, 0.3587, 0.7246], ["Zr", 0.3373, 0.704, 0.8732], ["Zr", 0.2298, 0.2592, 0.7583], ["O", 0.1621, 0.8431, 0.9589], ["Zr", 0.1827, 0.1613, 0.8272], ["Zr", 0.0177, 0.8032, 0.8652], ["O", 0.7377, 0.934, 0.8455], ["Zr", 0.0071, 0.3375, 0.9285], ["Zr", 0.06, 0.4582, 0.7608], ["O", 0.1778, 0.969, 0.8962], ["O", 0.8665, 0.6682, 0.6662], ["O", 0.348, 0.1815, 0.8559], ["O", 0.7502, 0.0485, 0.7925], ["O", 0.1842, 0.607, 0.7256], ["O", 0.0306, 0.7138, 0.8236], ["O", 0.4819, 0.053, 0.9156], ["O", 0.0367, 0.5174, 0.9595], ["O", 0.5957, 0.3002, 0.9016], ["Zr", 0.6578, 0.6094, 0.8245], ["O", 0.5098, 0.9869, 0.6682], ["O", 0.4808, 0.5823, 0.8483], ["Zr", 0.5105, 0.3642, 0.9336], ["O", 0.5793, 0.4119, 0.8496], ["O", 0.4665, 0.6903, 0.9055], ["O", 0.0522, 0.1689, 0.9133], ["O", 0.0295, 0.9607, 0.8399], ["O", 0.7662, 0.776, 0.7934], ["O", 0.9842, 0.1598, 0.84], ["Zr", 0.7869, 0.7555, 0.9339], ["Zr", 0.805, 0.3128, 0.6917], ["O", 0.8784, 0.4886, 0.7168], ["O", 0.3923, 0.0091, 0.8263], ["O", 0.1739, 0.3674, 0.9581], ["O", 0.8522, 0.3027, 0.7539], ["O", 0.8541, 0.6701, 0.9617], ["O", 0.5076, 0.5803, 0.7898], ["O", 0.4862, 0.9197, 0.781], ["O", 0.3164, 0.1832, 0.9546], ["O", 0.671, 0.5584, 0.9151], ["O", 0.2188, 0.8144, 0.8598], ["Ga", 0.9081, 0.5286, 0.813], ["O", 0.1825, 0.8326, 0.6673], ["Zr", 0.2856, 0.5059, 0.7025], ["Zr", 0.5771, 0.9709, 0.8262], ["Zr", 0.1303, 0.0581, 0.9304], ["O", 0.8846, 0.4541, 0.8528], ["O", 0.8204, 0.1523, 0.667], ["O", 0.5437, 0.9487, 0.7261], ["O", 0.9879, 0.0175, 0.669], ["Zr", 0.6715, 0.9491, 0.6929], ["O", 0.807, 0.6638, 0.8569], ["Zr", 0.0174, 0.1523, 0.6991], ["O", 0.6055, 0.2245, 0.7783], ["O", 0.6502, 0.8102, 0.665], ["O", 0.0642, 0.1018, 0.788]]}, "structure_after_r2scan": {"lattice_angstrom": [[9.567, 5.524, 0.0], [-9.567, 5.524, 0.0], [0.0, 0.0, 44.754]], "sites_fractional": [["Ga", 0.995, 0.4926, 0.6281], ["Ga", 0.1626, 0.8275, 0.6261], ["Ga", 0.0006, 0.9984, 0.6263], ["Ga", 0.1692, 0.3338, 0.6278], ["Ga", 0.3315, 0.6636, 0.628], ["Ga", 0.3352, 0.1656, 0.628], ["Ga", 0.5004, 0.4981, 0.6278], ["Ga", 0.6672, 0.8315, 0.6257], ["Ga", 0.4999, 0.9948, 0.6274], ["Ga", 0.6655, 0.3323, 0.6261], ["Ga", 0.8326, 0.6631, 0.6263], ["Ga", 0.8366, 0.1649, 0.6259], ["N", 0.163, 0.6605, 0.6133], ["N", 0.3326, 0.9974, 0.6135], ["N", 0.1706, 0.1677, 0.6134], ["N", 0.3344, 0.4988, 0.6133], ["N", 0.497, 0.8288, 0.6125], ["N", 0.4986, 0.3308, 0.6126], ["N", 0.6657, 0.6632, 0.6128], ["N", 0.8346, 0.9989, 0.6118], ["N", 0.6667, 0.1632, 0.6134], ["N", 0.8323, 0.4957, 0.6118], ["N", 0.9995, 0.8323, 0.6122], ["N", 0.0029, 0.3322, 0.6125], ["Ga", 0.1661, 0.6652, 0.5695], ["Ga", 0.3334, 0.0001, 0.5694], ["Ga", 0.1677, 0.1674, 0.5694], ["Ga", 0.3335, 0.4999, 0.5695], ["Ga", 0.4991, 0.8325, 0.5691], ["Ga", 0.4995, 0.3331, 0.5691], ["Ga", 0.6664, 0.6658, 0.5691], ["Ga", 0.8336, 0.0, 0.5686], ["Ga", 0.6666, 0.1661, 0.5693], ["Ga", 0.8337, 0.4995, 0.5688], ["Ga", 0.9999, 0.8333, 0.5688], ["Ga", 0.0009, 0.3339, 0.5691], ["N", 0.0, 0.5, 0.5546], ["N", 0.1667, 0.8333, 0.5546], ["N", 0.0, 0.0, 0.5546], ["N", 0.1667, 0.3333, 0.5546], ["N", 0.3333, 0.6667, 0.5546], ["N", 0.3333, 0.1667, 0.5546], ["N", 0.5, 0.5, 0.5546], ["N", 0.6667, 0.8333, 0.5546], ["N", 0.5, 0.0, 0.5546], ["N", 0.6667, 0.3333, 0.5546], ["N", 0.8333, 0.6667, 0.5546], ["N", 0.8333, 0.1667, 0.5546], ["Ga", 0.0, 0.5, 0.5109], ["Ga", 0.1667, 0.8333, 0.5109], ["Ga", 0.0, 0.0, 0.5109], ["Ga", 0.1667, 0.3333, 0.5109], ["Ga", 0.3333, 0.6667, 0.5109], ["Ga", 0.3333, 0.1667, 0.5109], ["Ga", 0.5, 0.5, 0.5109], ["Ga", 0.6667, 0.8333, 0.5109], ["Ga", 0.5, 0.0, 0.5109], ["Ga", 0.6667, 0.3333, 0.5109], ["Ga", 0.8333, 0.6667, 0.5109], ["Ga", 0.8333, 0.1667, 0.5109], ["N", 0.1667, 0.6667, 0.4966], ["N", 0.3333, 1.0, 0.4966], ["N", 0.1667, 0.1667, 0.4966], ["N", 0.3333, 0.5, 0.4966], ["N", 0.5, 0.8333, 0.4966], ["N", 0.5, 0.3333, 0.4966], ["N", 0.6667, 0.6667, 0.4966], ["N", 0.8333, 1.0, 0.4966], ["N", 0.6667, 0.1667, 0.4966], ["N", 0.8333, 0.5, 0.4966], ["N", 0.0, 0.8333, 0.4966], ["N", 1.0, 0.3333, 0.4966], ["Ga", 0.1667, 0.6667, 0.4528], ["Ga", 0.3333, 1.0, 0.4528], ["Ga", 0.1667, 0.1667, 0.4528], ["Ga", 0.3333, 0.5, 0.4528], ["Ga", 0.5, 0.8333, 0.4528], ["Ga", 0.5, 0.3333, 0.4528], ["Ga", 0.6667, 0.6667, 0.4528], ["Ga", 0.8333, 1.0, 0.4528], ["Ga", 0.6667, 0.1667, 0.4528], ["Ga", 0.8333, 0.5, 0.4528], ["Ga", 0.0, 0.8333, 0.4528], ["Ga", 1.0, 0.3333, 0.4528], ["N", 0.0, 0.5, 0.4385], ["N", 0.1667, 0.8333, 0.4385], ["N", 0.0, 0.0, 0.4385], ["N", 0.1667, 0.3333, 0.4385], ["N", 0.3333, 0.6667, 0.4385], ["N", 0.3333, 0.1667, 0.4385], ["N", 0.5, 0.5, 0.4385], ["N", 0.6667, 0.8333, 0.4385], ["N", 0.5, 0.0, 0.4385], ["N", 0.6667, 0.3333, 0.4385], ["N", 0.8333, 0.6667, 0.4385], ["N", 0.8333, 0.1667, 0.4385], ["Ga", 0.0, 0.5, 0.3948], ["Ga", 0.1667, 0.8333, 0.3948], ["Ga", 0.0, 0.0, 0.3948], ["Ga", 0.1667, 0.3333, 0.3948], ["Ga", 0.3333, 0.6667, 0.3948], ["Ga", 0.3333, 0.1667, 0.3948], ["Ga", 0.5, 0.5, 0.3948], ["Ga", 0.6667, 0.8333, 0.3948], ["Ga", 0.5, 0.0, 0.3948], ["Ga", 0.6667, 0.3333, 0.3948], ["Ga", 0.8333, 0.6667, 0.3948], ["Ga", 0.8333, 0.1667, 0.3948], ["N", 0.1667, 0.6667, 0.3805], ["N", 0.3333, 1.0, 0.3805], ["N", 0.1667, 0.1667, 0.3805], ["N", 0.3333, 0.5, 0.3805], ["N", 0.5, 0.8333, 0.3805], ["N", 0.5, 0.3333, 0.3805], ["N", 0.6667, 0.6667, 0.3805], ["N", 0.8333, 1.0, 0.3805], ["N", 0.6667, 0.1667, 0.3805], ["N", 0.8333, 0.5, 0.3805], ["N", 0.0, 0.8333, 0.3805], ["N", 1.0, 0.3333, 0.3805], ["H", 0.3333, 1.0, 0.3577], ["H", 0.1667, 0.1667, 0.3577], ["H", 0.3333, 0.5, 0.3577], ["H", 0.5, 0.8333, 0.3577], ["H", 0.6667, 0.6667, 0.3577], ["H", 0.6667, 0.1667, 0.3577], ["H", 0.8333, 0.5, 0.3577], ["H", 0.0, 0.8333, 0.3577], ["H", 1.0, 0.3333, 0.3577], ["Ga", 0.0062, 0.5029, 0.001], ["Ga", 0.1689, 0.839, 0.0015], ["Ga", 0.9971, 0.9987, 0.9989], ["Ga", 0.1645, 0.335, 0.9985], ["Ga", 0.3342, 0.6748, 0.0015], ["Ga", 0.3323, 0.1711, 0.9983], ["Ga", 0.4976, 0.5045, 0.0018], ["Ga", 0.6669, 0.834, 0.9991], ["Ga", 0.5043, 0.0048, 0.001], ["Ga", 0.6641, 0.3333, 0.0005], ["Ga", 0.8392, 0.669, 0.0011], ["Ga", 0.8309, 0.1726, 0.9977], ["N", 0.1682, 0.6716, 0.0158], ["N", 0.3376, 0.0081, 0.0138], ["N", 0.1646, 0.1682, 0.0129], ["N", 0.329, 0.5026, 0.0143], ["N", 0.5039, 0.8372, 0.0149], ["N", 0.4979, 0.3362, 0.0142], ["N", 0.6693, 0.6675, 0.0143], ["N", 0.8327, 0.0052, 0.0124], ["N", 0.6689, 0.1713, 0.015], ["N", 0.8347, 0.4989, 0.0137], ["N", 0.0014, 0.8381, 0.0154], ["N", 0.9996, 0.3329, 0.0139], ["Ga", 0.1669, 0.6673, 0.0586], ["Ga", 0.3342, 0.0017, 0.0577], ["Ga", 0.1663, 0.1668, 0.0571], ["Ga", 0.3318, 0.4998, 0.058], ["Ga", 0.501, 0.8339, 0.0582], ["Ga", 0.4994, 0.3331, 0.0579], ["Ga", 0.6673, 0.6671, 0.058], ["Ga", 0.8334, 0.0012, 0.0569], ["Ga", 0.6677, 0.1673, 0.0581], ["Ga", 0.8335, 0.4996, 0.0578], ["Ga", 0.0003, 0.8344, 0.0584], ["Ga", 0.9998, 0.3326, 0.0576], ["N", 0.0, 0.5, 0.0723], ["N", 0.1667, 0.8333, 0.0723], ["N", 0.0, 0.0, 0.0723], ["N", 0.1667, 0.3333, 0.0723], ["N", 0.3333, 0.6667, 0.0723], ["N", 0.3333, 0.1667, 0.0723], ["N", 0.5, 0.5, 0.0723], ["N", 0.6667, 0.8333, 0.0723], ["N", 0.5, 0.0, 0.0723], ["N", 0.6667, 0.3333, 0.0723], ["N", 0.8333, 0.6667, 0.0723], ["N", 0.8333, 0.1667, 0.0723], ["Ga", 0.0, 0.5, 0.1161], ["Ga", 0.1667, 0.8333, 0.1161], ["Ga", 0.0, 0.0, 0.1161], ["Ga", 0.1667, 0.3333, 0.1161], ["Ga", 0.3333, 0.6667, 0.1161], ["Ga", 0.3333, 0.1667, 0.1161], ["Ga", 0.5, 0.5, 0.1161], ["Ga", 0.6667, 0.8333, 0.1161], ["Ga", 0.5, 0.0, 0.1161], ["Ga", 0.6667, 0.3333, 0.1161], ["Ga", 0.8333, 0.6667, 0.1161], ["Ga", 0.8333, 0.1667, 0.1161], ["N", 0.1667, 0.6667, 0.1304], ["N", 0.3333, 1.0, 0.1304], ["N", 0.1667, 0.1667, 0.1304], ["N", 0.3333, 0.5, 0.1304], ["N", 0.5, 0.8333, 0.1304], ["N", 0.5, 0.3333, 0.1304], ["N", 0.6667, 0.6667, 0.1304], ["N", 0.8333, 1.0, 0.1304], ["N", 0.6667, 0.1667, 0.1304], ["N", 0.8333, 0.5, 0.1304], ["N", 0.0, 0.8333, 0.1304], ["N", 1.0, 0.3333, 0.1304], ["Ga", 0.1667, 0.6667, 0.1741], ["Ga", 0.3333, 1.0, 0.1741], ["Ga", 0.1667, 0.1667, 0.1741], ["Ga", 0.3333, 0.5, 0.1741], ["Ga", 0.5, 0.8333, 0.1741], ["Ga", 0.5, 0.3333, 0.1741], ["Ga", 0.6667, 0.6667, 0.1741], ["Ga", 0.8333, 1.0, 0.1741], ["Ga", 0.6667, 0.1667, 0.1741], ["Ga", 0.8333, 0.5, 0.1741], ["Ga", 0.0, 0.8333, 0.1741], ["Ga", 1.0, 0.3333, 0.1741], ["N", 0.0, 0.5, 0.1884], ["N", 0.1667, 0.8333, 0.1884], ["N", 0.0, 0.0, 0.1884], ["N", 0.1667, 0.3333, 0.1884], ["N", 0.3333, 0.6667, 0.1884], ["N", 0.3333, 0.1667, 0.1884], ["N", 0.5, 0.5, 0.1884], ["N", 0.6667, 0.8333, 0.1884], ["N", 0.5, 0.0, 0.1884], ["N", 0.6667, 0.3333, 0.1884], ["N", 0.8333, 0.6667, 0.1884], ["N", 0.8333, 0.1667, 0.1884], ["Ga", 0.0, 0.5, 0.2321], ["Ga", 0.1667, 0.8333, 0.2321], ["Ga", 0.0, 0.0, 0.2321], ["Ga", 0.1667, 0.3333, 0.2321], ["Ga", 0.3333, 0.6667, 0.2321], ["Ga", 0.3333, 0.1667, 0.2321], ["Ga", 0.5, 0.5, 0.2321], ["Ga", 0.6667, 0.8333, 0.2321], ["Ga", 0.5, 0.0, 0.2321], ["Ga", 0.6667, 0.3333, 0.2321], ["Ga", 0.8333, 0.6667, 0.2321], ["Ga", 0.8333, 0.1667, 0.2321], ["N", 0.1667, 0.6667, 0.2464], ["N", 0.3333, 1.0, 0.2464], ["N", 0.1667, 0.1667, 0.2464], ["N", 0.3333, 0.5, 0.2464], ["N", 0.5, 0.8333, 0.2464], ["N", 0.5, 0.3333, 0.2464], ["N", 0.6667, 0.6667, 0.2464], ["N", 0.8333, 1.0, 0.2464], ["N", 0.6667, 0.1667, 0.2464], ["N", 0.8333, 0.5, 0.2464], ["N", 0.0, 0.8333, 0.2464], ["N", 1.0, 0.3333, 0.2464], ["H", 0.3333, 1.0, 0.2692], ["H", 0.1667, 0.1667, 0.2692], ["H", 0.3333, 0.5, 0.2692], ["H", 0.5, 0.8333, 0.2692], ["H", 0.6667, 0.6667, 0.2692], ["H", 0.6667, 0.1667, 0.2692], ["H", 0.8333, 0.5, 0.2692], ["H", 0.0, 0.8333, 0.2692], ["H", 1.0, 0.3333, 0.2692], ["O", 0.68, 0.8095, 0.959], ["Zr", 0.4374, 0.8712, 0.9277], ["O", 0.157, 0.8765, 0.7727], ["O", 0.6672, 0.4919, 0.8008], ["O", 0.4873, 0.4694, 0.6687], ["O", 0.2558, 0.952, 0.7215], ["O", 0.0647, 0.0774, 0.7303], ["O", 0.9945, 0.9864, 0.9571], ["O", 0.963, 0.4014, 0.8066], ["O", 0.1375, 0.5653, 0.8469], ["O", 0.4059, 0.6302, 0.7306], ["O", 0.3444, 0.3626, 0.9065], ["Zr", 0.6564, 0.1802, 0.9268], ["Zr", 0.0535, 0.6771, 0.9358], ["O", 0.6257, 0.3092, 0.9596], ["O", 0.4302, 0.905, 0.8722], ["O", 0.1712, 0.4862, 0.9041], ["O", 0.3548, 0.6934, 0.9603], ["Ga", 0.3478, 0.3885, 0.8653], ["Zr", 0.4817, 0.339, 0.6974], ["O", 0.8327, 0.2444, 0.8918], ["Zr", 0.8134, 0.9805, 0.8078], ["O", 0.1624, 0.3336, 0.6704], ["Zr", 0.5756, 0.6608, 0.7529], ["O", 0.8298, 0.216, 0.9566], ["O", 0.3549, 0.7622, 0.8269], ["Zr", 0.4644, 0.2403, 0.8179], ["Zr", 0.2865, 0.8117, 0.7485], ["Ga", 0.0858, 0.9249, 0.7382], ["O", 0.6552, 0.3264, 0.6675], ["Zr", 0.6085, 0.0986, 0.7552], ["O", 0.97, 0.4732, 0.6695], ["Zr", 0.7059, 0.4183, 0.7562], ["O", 0.597, 0.2567, 0.7221], ["O", 0.3187, 0.6424, 0.669], ["O", 0.1876, 0.653, 0.7836], ["O", 0.899, 0.5513, 0.7736], ["O", 0.8497, 0.8914, 0.8958], ["O", 0.8922, 0.4663, 0.9161], ["Zr", 0.2703, 0.5508, 0.8106], ["O", 0.1891, 0.3613, 0.8404], ["O", 0.677, 0.8412, 0.7339], ["O", 0.9326, 0.7075, 0.9035], ["O", 0.2816, 0.2276, 0.7932], ["Ga", 0.3245, 0.9799, 0.683], ["O", 0.2328, 0.756, 0.91], ["O", 0.3534, 0.1566, 0.6708], ["O", 0.729, 0.1044, 0.716], ["O", 0.561, 0.1633, 0.8433], ["O", 0.1718, 0.4138, 0.7762], ["Zr", 0.7665, 0.5026, 0.8887], ["Zr", 0.9661, 0.3676, 0.8484], ["O", 0.4672, 0.4938, 0.9605], ["Zr", 0.3258, 0.0247, 0.8751], ["O", 0.6076, 0.5096, 0.7343], ["O", 0.0623, 0.3329, 0.7251], ["Zr", 0.8111, 0.0456, 0.8827], ["Zr", 0.331, 0.5318, 0.9343], ["O", 0.54, 0.0118, 0.9609], ["O", 0.9548, 0.7614, 0.7247], ["O", 0.6481, 0.9974, 0.9107], ["Zr", 0.986, 0.6584, 0.6929], ["Zr", 0.1836, 0.8062, 0.8132], ["O", 0.3233, 0.3289, 0.7237], ["Zr", 0.3064, 0.69, 0.8731], ["Zr", 0.18, 0.2535, 0.7562], ["O", 0.178, 0.8347, 0.9612], ["Zr", 0.1231, 0.1643, 0.8259], ["Zr", 0.9706, 0.8249, 0.8654], ["O", 0.68, 0.9334, 0.8452], ["Zr", 0.991, 0.3469, 0.9276], ["Zr", 0.0072, 0.4506, 0.7598], ["O", 0.1538, 0.0107, 0.8982], ["O", 0.8517, 0.6568, 0.666], ["O", 0.2907, 0.1848, 0.8533], ["O", 0.687, 0.0475, 0.7931], ["O", 0.1519, 0.6202, 0.7243], ["O", 0.9787, 0.722, 0.8241], ["O", 0.4395, 0.0613, 0.9147], ["O", 0.0484, 0.5168, 0.9606], ["O", 0.6059, 0.315, 0.9016], ["Zr", 0.6028, 0.6148, 0.8278], ["O", 0.4832, 0.9781, 0.6692], ["O", 0.4145, 0.5841, 0.8519], ["Zr", 0.5019, 0.3605, 0.9344], ["O", 0.5082, 0.4129, 0.8453], ["O", 0.442, 0.6983, 0.907], ["O", 0.0085, 0.1774, 0.9079], ["O", 0.9716, 0.9674, 0.8373], ["O", 0.7134, 0.7764, 0.7956], ["O", 0.9245, 0.1649, 0.8428], ["Zr", 0.7905, 0.7646, 0.933], ["Zr", 0.785, 0.3016, 0.6939], ["O", 0.8635, 0.475, 0.7201], ["O", 0.333, 0.0093, 0.8243], ["O", 0.1565, 0.3376, 0.9558], ["O", 0.8027, 0.2873, 0.758], ["O", 0.8778, 0.6815, 0.9605], ["O", 0.4535, 0.5825, 0.7928], ["O", 0.4312, 0.9278, 0.7816], ["O", 0.3216, 0.1965, 0.9565], ["O", 0.6543, 0.5635, 0.9173], ["O", 0.164, 0.8387, 0.8604], ["Ga", 0.8539, 0.5411, 0.814], ["O", 0.1653, 0.8228, 0.6679], ["Zr", 0.2455, 0.5152, 0.702], ["Zr", 0.5196, 0.9727, 0.8263], ["Zr", 0.137, 0.1274, 0.9302], ["O", 0.8291, 0.4467, 0.8502], ["O", 0.8573, 0.1837, 0.6676], ["O", 0.4683, 0.9257, 0.7272], ["O", 0.01, 0.0258, 0.6667], ["Zr", 0.606, 0.9077, 0.6993], ["O", 0.7626, 0.6586, 0.8569], ["Zr", 0.0069, 0.1625, 0.6915], ["O", 0.5549, 0.2294, 0.7791], ["O", 0.6684, 0.8487, 0.6656], ["O", 0.0041, 0.1143, 0.7878]]}, "definitions": "The barrier for holes is the channel's valence edge less the insulator's, and that for electrons is the insulator's conduction edge less the channel's. By our own rule, the glass's valence edge passes over one filled level for every 20 anions, which in oxides usually puts it 0.2 to 0.7 eV under the highest, and with nitrogen can put it further. Its conduction edge passes over up to as many empty levels that are spread over fewer than ten atoms.", "run_times": ["r²SCAN and HSE06 on the channel's crystal (4 atoms): 11 s on 16 vCPUs (Intel Xeon).", "melt, quench and vibrations of the glass with PET-MAD, 6 runs (103 atoms): 2,707 to 3,228 s each on 4 vCPUs (AMD EPYC).", "r²SCAN relaxation of the glass in the DFT code, 6 runs (103 atoms): 132 to 308 s each on 16 vCPUs (AMD EPYC).", "levels of the glass in the DFT code, once with HSE06 and twice with dielectric-dependent PBE0, 6 runs (103 atoms): 269 to 403 s each on 16 vCPUs (AMD EPYC, Intel Xeon).", "melt and quench of the insulator on the channel with PET-MAD, 10 runs (286 atoms): 1,227 to 2,098 s each on 16 vCPUs (AMD EPYC).", "r²SCAN relaxation of the stack in the DFT code, 10 runs (376 atoms): 314 to 930 s each on 16 vCPUs (Intel Xeon)."]}